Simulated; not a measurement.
{"formula": "MgZn2Te3", "space_group": "Cc", "property": "piezoelectric response", "method": {"name": "r²SCAN+rVV10, from the Berry phases and stresses of strained cells, the Born charges and the vibrations at Γ, at 0 K, with the response to a field in r²SCAN", "program": "dft", "known_error": "In our tests of r²SCAN on three crystals like wurtzite, d₃₃ was 2 to 20% from the measured one, and a soft crystal's coefficients, or those whose electrons' and atoms' parts largely cancel, can be much further off."}, "notes": ["The coefficients are the independent ones of one domain, in Voigt's notation, with x along a and y in the plane of a and b. e is for a held strain, and d for a free crystal.", "The values leave out spin–orbit coupling.", "The remaining notes are on the crystal's structure and ground state.", "The gap in r²SCAN+rVV10 is typically 20 to 30% too narrow, by our tests.", "With spin–orbit coupling a gap in r²SCAN+rVV10 is usually too narrow, so it needn't be nearer the real one than the gap without."], "caution": "Some of these results are doubtful; see the notes after them.", "values": {"largest_longitudinal_e_C_per_m2": 0.03, "largest_longitudinal_d_pC_per_N": 0.6, "largest_shear_d_pC_per_N": 0.9, "size_of_hydrostatic_d_pC_per_N": 0.1, "largest_longitudinal_g_mV_m_per_N": 6.9, "largest_thickness_coupling_k2_percent": 0.0, "largest_shear_thickness_coupling_k2_percent": 0.0, "largest_clamped_film_e31f_C_per_m2": 0.03, "largest_harvesting_figure_GPa": 0.0, "e_C_per_m2": {"e11": 0.02, "e12": -0.02, "e13": 0.0, "e15": 0.01, "e24": 0.01, "e26": -0.02, "e31": 0.01, "e32": 0.01, "e33": -0.03, "e35": 0.0}, "d_pC_per_N": {"d11": 0.5, "d12": -0.5, "d13": 0.0, "d15": 0.0, "d24": 0.3, "d26": -0.6, "d31": 0.2, "d32": 0.3, "d33": -0.6, "d35": -0.1}, "elastic_constants_GPa": {"C11": 77.9, "C12": 34.7, "C13": 28.7, "C22": 78.4, "C23": 29.5, "C33": 82.3, "C44": 17.8, "C55": 17.1, "C66": 21.9, "C15": 7.1, "C25": -6.7, "C35": -0.2, "C46": -6.9}}, "structure": {"cell": {"a": 7.594, "b": 13.187, "c": 7.57, "beta": 109.24}, "sites": [["Mg", "4a", 0, 0.0854, 0], ["Zn", "4a", 0.0005, 0.2537, 0.4993], ["Zn", "4a", 0.0011, 0.417, -0.0005], ["Te", "4a", 0.3681, 0.4094, 0.1139], ["Te", "4a", 0.3702, 0.2424, 0.6284], ["Te", "4a", 0.3875, 0.082, 0.1295]], "relaxed_in": "r²SCAN+rVV10", "starting_structure": "a calculated one from the Alexandria database"}, "ground_state": {"method": "r²SCAN+rVV10", "program": "dft", "energy_above_hull_meV_per_atom": 15, "magnetic_order": "none"}, "notes_on_the_results": {"notes": ["The longitudinal e is largest in size along (x, y, z) = (0.04, 0.00, 1.00), at −0.03 C/m². Of that, +0.65 comes from the electrons with the atoms held, and −0.68 from the atoms' shifts.", "A plate's most nearly longitudinal thickness vibration has a coupling k² of under 0.1%, however the plate is cut. A shear thickness vibration's k² is under 0.1% in any cut.", "In a film that its substrate holds in the plane, the transverse coefficient e₃₁,f, which is the charge on its faces for a stretch in the plane, is up to 0.03 C/m² in size, with the film's normal along (x, y, z) = (−0.87, 0.00, 0.49). The harvesting figure e₃₁,f²/ε is under 0.1 GPa.", "In size, the largest longitudinal d is 0.6 pC/N, along (x, y, z) = (0.04, 0.00, 1.00). The largest voltage coefficient g of a plate with electrodes on its faces, which is d over the free crystal's permittivity, both along its normal, is 6.9 mV m/N, along (x, y, z) = (0.04, 0.00, 1.00). The largest shear coefficient of any cut is 0.9 pC/N in size, with the field along (x, y, z) = (0.68, 0.00, 0.73), and the shear in a plane that contains the field. The hydrostatic coefficient, which is the polarisation that an equal pressure on all sides gives, is 0.1 pC/N in size.", "No total e here reaches 0.1 C/m², and two programs' values can differ by 0.02 C/m², so e and the figures that follow from it are rough."]}, "run_times": {"this_property": ["r²SCAN+rVV10 finite-difference Γ-point phonons with their ground state (12 atoms, 36 k-points): 3.3 min on 16 vCPUs (AMD EPYC).", "r²SCAN DFPT permittivity and Born charges with their ground state (12 atoms, 36 k-points, 108-point k-mesh for the density and further k-points of its own for the field's response): 10 min on 4 vCPUs (Intel Xeon 6975P-C).", "r²SCAN+rVV10 single point with Berry-phase polarisation, 5 runs (12 atoms, 4×4×4 k-mesh): 94 s to 1.7 min each on 4 vCPUs (AMD EPYC), summing to 8.2 min.", "r²SCAN+rVV10 single point with Berry-phase polarisation, 4 runs (12 atoms, 4×4×4 k-mesh): 56 to 63 s each on 16 vCPUs (AMD EPYC), summing to 4.0 min.", "Together these used 3.2 vCPU-hours."]}}